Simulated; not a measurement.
{"formula": "La3Ir2Zn4", "space_group": "C2/m", "property": "Bader charges", "method": {"name": "r²SCAN, with Bader's analysis of the density", "program": "our DFT code", "known_error": "In our tests on over 100 crystals, our DFT code's and VASP's mean charges of an element differed by 0.01 e in the median, and by about 0.3 e at most, in perchlorates, where our DFT code's match a calculation with all the electrons."}, "notes": ["Sites are numbered by element in the order of the structure's list, and are given only where an element's atoms differ by 0.05 e or more.", "A Bader charge is not an oxidation state: in a salt it's usually smaller, and in an alloy it also counts how the atoms share the space.", "Our own script averages the atoms' charges, and gives any maximum of the density on a bond between two like atoms of a non-metal or metalloid to those atoms.", "Electrons between the atoms, as in an electride, count as an atom's unless the density has a maximum there.", "The values leave out spin–orbit coupling."], "values": {"mean_charges_e": {"La": 1.46, "Ir": -1.61, "Zn": -0.29}, "charges_of_unlike_sites_e": {"Zn1": -0.23, "Zn2": -0.34}, "mean_basin_volumes_Å3": {"La": 22.1, "Ir": 28.0, "Zn": 19.2}}, "structure": {"cell": {"a": 11.528, "b": 4.24, "c": 8.695, "beta": 110.25}, "sites": [["La", "2a", 0, 0, 0], ["La", "4i", 0.3144, 0, 0.3524], ["Ir", "4i", 0.3884, 0, 0.7311], ["Zn", "4i", 0.0345, 0, 0.372], ["Zn", "4i", 0.2785, 0, 0.9438]], "relaxed_in": "r²SCAN", "starting_structure": "a calculated one from the Alexandria database"}, "ground_state": {"method": "r²SCAN", "program": "our DFT code", "energy_above_hull_meV_per_atom": 18, "magnetic_order": "none"}, "run_times": {"this_property": ["Our DFT code, r²SCAN single point with Bader charges (9 atoms, 480 k-points): 17 s on 16 vCPUs (AMD EPYC)."]}}